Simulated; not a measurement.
{"formula": "LaMn7O12", "space_group": "C2/m", "property": "phonon spectrum", "method": {"name": "harmonic phonons by finite displacements in r²SCAN+U", "program": "Our DFT code for the forces and phonopy 4.13 for the interpolation, with our own scripts for the force constants and sums", "known_error": "In our tests of r²SCAN, 11 of 136 crystals with a measured structure had an imaginary mode, and in 7 crystals whose lowest mode was at 20i to 73i cm⁻¹, VASP's lay within 9 cm⁻¹ of it."}, "notes": ["The force constants are from frozen waves at 6 distinct wavevectors, on a superlattice that is at least 12 Å across.", "The electrons are smeared by 0.15 eV, which weakens any anomaly that comes from the Fermi surface.", "The zone's boundary is listed only where a wave doubles the cell.", "r²SCAN can invent an imaginary mode in a magnetic metal: in our test it gave a stable ferromagnet (hcp Co) a large one, in two programs.", "The k-points can move a metal's low modes far: in our tests a denser mesh raised one by half in one metal, and made a large imaginary one real in another.", "A negative frequency is an imaginary one.", "Wavevectors q are in the reciprocal axes of the conventional cell.", "The remaining notes are on the crystal's structure and ground state.", "r²SCAN+U can choose the wrong magnetic order, or give one to a crystal that really has none."], "caution": "Some of these results are doubtful; see the notes after them.", "structure": {"cell": {"a": 10.565, "b": 7.473, "c": 7.477, "beta": 134.61}, "sites": [["La", "2a", 0, 0, 0], ["Mn", "2b", 0, 0.5, 0], ["Mn", "2c", 0, 0, 0.5], ["Mn", "2d", 0, 0.5, 0.5], ["Mn", "4e", 0.25, 0.25, 0], ["Mn", "4f", 0.25, 0.25, 0.5], ["O", "4i", 0.1726, 0, 0.8651], ["O", "4i", 0.1776, 0, 0.4879], ["O", "8j", 0.0081, 0.3096, 0.8327], ["O", "8j", 0.1905, 0.3242, 0.6874]], "relaxed_in": "r²SCAN+U (U = 1.7 eV on Mn)", "starting_structure": "a calculated one from the Materials Project"}, "values": {"has_imaginary_modes": true, "most_imaginary_frequency_cm-1": -102, "most_imaginary_at": "q = (1, 0, 0)", "highest_frequency_cm-1": 581, "optical_frequencies_at_gamma_cm-1": [-100, 96, 100, 103, 126, 129, 134, 149, 168, 176, 177, 183, 198, 209, 209, 210, 230, 241, 243, 245, 269, 280, 292, 299, 303, 306, 308, 311, 317, 324, 325, 330, 381, 383, 399, 409, 412, 415, 448, 468, 471, 478, 478, 486, 490, 492, 496, 508, 515, 520, 523, 527, 546, 562, 566, 570, 572], "frequencies_at_zone_boundary_cm-1": {"q = (1, 0, 0)": [-102, -49, 64, 129, 131, 134, 145, 145, 148, 150, 167, 174, 176, 192, 193, 196, 198, 200, 204, 236, 270, 279, 286, 289, 292, 296, 297, 300, 301, 314, 317, 323, 331, 335, 338, 338, 377, 385, 388, 396, 399, 436, 444, 452, 474, 499, 501, 503, 510, 512, 518, 524, 530, 533, 539, 540, 543, 544, 562, 580], "q = (0, 0, 1/2)": [16, 78, 82, 95, 106, 118, 129, 136, 145, 151, 152, 174, 188, 203, 204, 212, 219, 234, 236, 241, 253, 257, 281, 285, 288, 294, 299, 309, 324, 354, 363, 367, 369, 375, 375, 376, 396, 418, 419, 423, 429, 455, 455, 467, 467, 470, 474, 478, 490, 497, 501, 512, 522, 535, 544, 544, 545, 548, 559, 566], "q = (1/2, 1/2, 0)": [44, 67, 87, 95, 105, 121, 135, 139, 149, 150, 156, 174, 193, 202, 205, 210, 219, 236, 239, 244, 246, 266, 274, 275, 286, 296, 297, 311, 324, 346, 362, 362, 370, 376, 381, 384, 391, 414, 418, 424, 434, 436, 437, 457, 466, 470, 470, 482, 497, 504, 507, 510, 525, 533, 542, 543, 546, 556, 560, 572], "q = (1, 0, 1/2)": [46, 80, 90, 95, 105, 119, 141, 141, 150, 151, 160, 174, 192, 202, 204, 208, 224, 233, 241, 242, 244, 272, 273, 280, 286, 290, 303, 321, 327, 347, 350, 363, 366, 367, 381, 390, 394, 420, 421, 423, 430, 443, 443, 456, 464, 466, 479, 484, 489, 504, 510, 515, 527, 533, 539, 546, 550, 554, 562, 581], "q = (1/2, 1/2, 1/2)": [74, 77, 86, 102, 116, 136, 139, 143, 148, 150, 170, 174, 189, 202, 204, 228, 234, 237, 238, 248, 256, 271, 275, 281, 285, 297, 301, 315, 324, 350, 354, 360, 371, 373, 382, 384, 392, 410, 411, 420, 426, 437, 437, 452, 457, 463, 477, 478, 485, 498, 509, 511, 522, 539, 541, 541, 549, 551, 560, 572]}, "dispersion_cm-1": null, "density_of_states": {"bin_width_cm-1": 40, "percent_of_modes": [0, 2, 6, 8, 8, 7, 8, 8, 8, 9, 5, 8, 9, 11, 3], "percent_imaginary": 0.5}, "mean_frequency_cm-1": null, "zero_point_energy_meV_per_atom": null, "vibrational_entropy_J_per_K_mol_atoms": null, "isochoric_heat_capacity_J_per_K_mol_atoms": null}, "measured": ["Measured: highest zone-centre phonon 644.2 cm⁻¹ (powder, 295 K, Raman)."], "ground_state": {"method": "r²SCAN+U", "program": "our DFT code", "energy_above_hull_meV_per_atom": 7, "magnetic_order": "ferromagnetic"}, "notes_on_the_results": {"notes": ["The imaginary modes weren't calculated again with more k-points, although too few can make one where the bands are steep.", "There are imaginary modes at 2 of the 6 wavevectors that were calculated. The lowest calculated mode is 102i cm⁻¹ at the zone-boundary point q = (1, 0, 0). It has 57% of its kinetic energy on Mn and 43% on O, and moves the atoms mostly along c. Mn moves furthest. So the crystal, as calculated, would distort at 0 K, unless zero-point motion prevents it. Heat can make such a structure stable, which harmonic phonons can't show.", "The sums over the modes don't count as values, since they need every mode to be real. With every imaginary mode, which is 0.5% of all, taken as a real one of the same size, the sums over the zone give a mean frequency of 332 cm⁻¹, a zero-point energy of 61.8 meV per atom, and at 298 K an entropy of 19.5 and a heat capacity of 19.8 J/(K·mol of atoms).", "It's calculated as a metal, without LO–TO splitting, so if the real crystal has a gap, the top of each band of modes may be too low.", "The forces are those of its calculated ferromagnetic order at 0 K.", "The remaining notes are on the crystal's structure and ground state.", "The crystal comes out as a metal with its U, which suits insulators: a U favours moments, and an order of charges or orbitals that would open a gap can be missed.", "r²SCAN+U can leave a compound of trivalent Mn without a gap, and in another magnetic order, where the real one is an insulating antiferromagnet."]}, "run_times": {"this_property": ["Our DFT code, r²SCAN+U single point, 161 runs (spin-polarised): from 29 s (20 atoms, 6×6×6 k-mesh) to 5.2 min (40 atoms, 108 k-points) on 16 vCPUs, summing to 5.8 h.", "phonopy, phonon spectrum and thermal properties from given force constants (20 atoms): 3 s on 4 vCPUs (AMD EPYC).", "phonopy, phonon density of states from given force constants (20 atoms): 2 s on 4 vCPUs (AMD EPYC).", "phonopy, phonon dispersion from given force constants (20 atoms): 1 s on 4 vCPUs (AMD EPYC).", "Together these used 93 vCPU-hours."]}}